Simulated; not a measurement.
{"material": "amorphous Hf₀.₆Al₀.₄O₁.₈ on Ge", "family": "amorphous insulators on silicon, germanium and other cubic channels", "design": {"channel": "Ge", "host": "Hf", "guest": "Al", "share": 0.4, "nitrogen": 0}, "what": "one cell of amorphous Hf₀.₆Al₀.₄O₁.₈", "formula": "Al16Hf24O72", "method": "Quenched from the melt with the learned potential PET-MAD, which also gave the vibrations, and relaxed with its cell in r²SCAN (our DFT code). The gap with vibrations is from one snapshot, so its difference from the gap at rest is noisy. A gap is at Γ. It passes over one filled level for every 20 anions, and up to as many empty ones that are spread over fewer than ten atoms. The optical permittivity is from r²SCAN in VASP.", "check_against_measurements": {"summary": "This method failed its check, against internal photoemission from one group on 12 channels and photoemission from seven groups on silicon. Between channels, a change in the insulator's conduction edge over the channel's valence edge was 0.68 eV off (root mean square), where 0.5 was allowed and predicting no change gives 0.70. A change of insulator was 0.69 eV off for electrons, against 0.64, and 0.87 for holes, against 0.92. Without silica, both were about twice as far off as predicting no change. Against internal photoemission, the conduction edges of insulators other than silica lay 0.5 eV too low on silicon, on average, and 0.5 eV too high on germanium. Barriers for holes were 0.7 eV too high on average, and Al₂O₃'s and HfO₂'s on silicon 0.9 to 2.3 eV too high. Nine of the alloy channels weren't compared, SiGe among them. The channel's gap, which the barrier for electrons subtracts, is unchecked, as are the density, the permittivity and the bonds.", "properties": {}}, "caveats": ["By our own rule, a cell is partly crystallised if its cations' strongest Bragg peak is over half a perfect crystal's. Glassy ones have 0.15 to 0.4 of it, and some lie between.", "The hybrid's gaps of these glasses can miss those of real films by about 2 eV either way. Silica's is 9.9 eV against a measured 8.9 (Afanas'ev and Stesmans, 2000)."], "quench_ps": 14.1, "partly_crystallised": false, "density_g_cm3": 6.97, "optical_permittivity_zz": 3.605, "gap_ev": {"r2scan": 4.773, "hse06": 5.857, "dielectric_dependent_pbe0": 6.876, "dielectric_dependent_pbe0_with_vibrations": 6.692}, "cations": {"Al": {"anions_around": 4.562, "median_bond_angstrom": 1.815}, "Hf": {"anions_around": 6.417, "median_bond_angstrom": 2.117}}, "largest_force_left_ev_angstrom": 0.037, "structure_from_learned_potential": {"lattice_angstrom": [[11.218, 0.0, 0.0], [0.0, 11.218, 0.0], [0.0, 0.0, 11.218]], "sites_fractional": [["O", 0.656, 0.8506, 0.1542], ["Al", 0.067, 0.8012, 0.8631], ["Al", 0.7346, 0.1323, 0.0358], ["Al", 0.0672, 0.7168, 0.0972], ["Hf", 0.3331, 0.5955, 0.0071], ["O", 0.6465, 0.2787, 0.0581], ["O", 0.9982, 0.1859, 0.2129], ["O", 0.6865, 0.1102, 0.1898], ["Hf", 0.7829, 0.5877, 0.1682], ["O", 0.0949, 0.1349, 0.9082], ["O", 0.6288, 0.5271, 0.2131], ["Hf", 0.6408, 0.2016, 0.7802], ["Al", 0.504, 0.8559, 0.1273], ["O", 0.4845, 0.0907, 0.7547], ["O", 0.2999, 0.9647, 0.8871], ["O", 0.3227, 0.4377, 0.6391], ["O", 0.6591, 0.5374, 0.51], ["O", 0.0941, 0.9105, 0.7454], ["O", 0.0143, 0.7877, 0.4761], ["Al", 0.8927, 0.2927, 0.6586], ["Hf", 0.3123, 0.7465, 0.3415], ["Hf", 0.0097, 0.5903, 0.4502], ["Al", 0.1736, 0.5087, 0.26], ["Al", 0.4691, 0.8296, 0.5956], ["O", 0.4691, 0.2134, 0.5175], ["O", 0.4668, 0.2971, 0.8929], ["Hf", 0.3782, 0.2837, 0.3878], ["O", 0.3146, 0.6146, 0.1882], ["O", 0.7637, 0.3214, 0.3103], ["Al", 0.9973, 0.4676, 0.039], ["O", 0.1706, 0.6262, 0.3728], ["Hf", 0.9435, 0.8205, 0.6537], ["O", 0.8273, 0.9848, 0.0597], ["O", 0.5029, 0.2983, 0.2369], ["O", 0.0366, 0.4443, 0.3358], ["O", 0.0484, 0.6902, 0.7447], ["Hf", 0.493, 0.9621, 0.8783], ["O", 0.6838, 0.1262, 0.6319], ["Hf", 0.7268, 0.9856, 0.5321], ["O", 0.7074, 0.6569, 0.001], ["Hf", 0.7426, 0.6971, 0.4837], ["O", 0.8911, 0.645, 0.5843], ["Hf", 0.4588, 0.501, 0.2485], ["Hf", 0.4317, 0.434, 0.7818], ["O", 0.4578, 0.4412, 0.4219], ["O", 0.0997, 0.5572, 0.1234], ["O", 0.4442, 0.9991, 0.0677], ["O", 0.742, 0.5983, 0.7635], ["Hf", 0.2599, 0.8808, 0.0508], ["Hf", 0.1736, 0.3359, 0.6292], ["O", 0.7324, 0.8522, 0.3874], ["O", 0.086, 0.0559, 0.4235], ["O", 0.9094, 0.7223, 0.1057], ["O", 0.0678, 0.337, 0.9909], ["O", 0.1512, 0.7957, 0.2065], ["Hf", 0.2338, 0.2862, 0.9424], ["O", 0.4676, 0.6565, 0.3457], ["O", 0.6397, 0.0842, 0.919], ["O", 0.8239, 0.4264, 0.6437], ["O", 0.3567, 0.736, 0.5287], ["O", 0.9067, 0.9929, 0.5951], ["O", 0.4804, 0.8246, 0.7534], ["O", 0.3764, 0.8583, 0.2165], ["O", 0.3445, 0.2233, 0.0719], ["O", 0.8841, 0.1838, 0.005], ["O", 0.2441, 0.9069, 0.4013], ["O", 0.4707, 0.577, 0.8957], ["Al", 0.4572, 0.0876, 0.5998], ["Hf", 0.006, 0.0622, 0.083], ["Hf", 0.9302, 0.2973, 0.3263], ["O", 0.2824, 0.4008, 0.2765], ["O", 0.9346, 0.2487, 0.5103], ["O", 0.8318, 0.2242, 0.7872], ["O", 0.9008, 0.8213, 0.8464], ["O", 0.3016, 0.04, 0.5992], ["O", 0.2574, 0.2427, 0.7721], ["Al", 0.4876, 0.3084, 0.0513], ["Hf", 0.773, 0.9639, 0.2513], ["Hf", 0.4742, 0.5873, 0.5209], ["Hf", 0.7959, 0.8179, 0.9904], ["O", 0.8781, 0.4482, 0.1357], ["O", 0.428, 0.4535, 0.0764], ["O", 0.5258, 0.5702, 0.6938], ["O", 0.1985, 0.0342, 0.1258], ["O", 0.5992, 0.3662, 0.721], ["O", 0.2244, 0.2443, 0.4836], ["O", 0.0684, 0.8872, 0.0047], ["O", 0.5312, 0.9636, 0.5405], ["O", 0.421, 0.7743, 0.0112], ["O", 0.6412, 0.8521, 0.9006], ["Al", 0.6805, 0.4895, 0.6599], ["Al", 0.994, 0.1047, 0.5371], ["Al", 0.3409, 0.0938, 0.162], ["Hf", 0.196, 0.055, 0.7573], ["O", 0.5783, 0.7365, 0.5393], ["O", 0.0663, 0.4835, 0.5858], ["O", 0.9549, 0.9509, 0.2321], ["O", 0.9527, 0.5397, 0.9116], ["O", 0.0149, 0.3479, 0.7556], ["O", 0.767, 0.8271, 0.6198], ["Al", 0.9687, 0.2446, 0.885], ["Al", 0.6558, 0.2647, 0.2192], ["O", 0.0838, 0.1532, 0.6548], ["O", 0.7982, 0.0702, 0.3948], ["Al", 0.245, 0.0659, 0.4466], ["Hf", 0.6031, 0.6826, 0.839], ["Hf", 0.9436, 0.539, 0.7393], ["Hf", 0.074, 0.8904, 0.3478], ["O", 0.2713, 0.4569, 0.8985], ["O", 0.1828, 0.7167, 0.97], ["O", 0.8534, 0.6238, 0.3449], ["O", 0.3354, 0.1159, 0.3177]]}, "structure_after_r2scan": {"lattice_angstrom": [[10.758, 0.065, 0.238], [0.065, 11.753, -0.22], [0.238, -0.22, 11.066]], "sites_fractional": [["O", 0.6646, 0.8518, 0.1687], ["Al", 0.0717, 0.8099, 0.8617], ["Al", 0.7443, 0.12, 0.0198], ["Al", 0.0678, 0.693, 0.1023], ["Hf", 0.3275, 0.5847, 0.0064], ["O", 0.6592, 0.2705, 0.037], ["O", 0.0097, 0.1888, 0.2084], ["O", 0.6902, 0.1189, 0.1789], ["Hf", 0.7748, 0.5877, 0.1624], ["O", 0.1447, 0.1393, 0.925], ["O", 0.6207, 0.5058, 0.1831], ["Hf", 0.6375, 0.2225, 0.7956], ["Al", 0.5198, 0.8375, 0.1034], ["O", 0.4196, 0.0815, 0.7714], ["O", 0.2963, 0.9367, 0.8932], ["O", 0.3384, 0.4721, 0.6299], ["O", 0.6599, 0.5505, 0.5105], ["O", 0.1026, 0.9133, 0.7439], ["O", 0.0103, 0.7914, 0.4697], ["Al", 0.8909, 0.3154, 0.6574], ["Hf", 0.3119, 0.7346, 0.3388], ["Hf", 0.0011, 0.5918, 0.4483], ["Al", 0.1691, 0.4984, 0.2587], ["Al", 0.4576, 0.8281, 0.597], ["O", 0.4527, 0.2127, 0.5262], ["O", 0.4738, 0.3004, 0.8868], ["Hf", 0.3732, 0.2821, 0.3944], ["O", 0.3139, 0.6002, 0.1882], ["O", 0.7794, 0.3179, 0.3016], ["Al", 0.002, 0.463, 0.0195], ["O", 0.1661, 0.6178, 0.3675], ["Hf", 0.9427, 0.8301, 0.6547], ["O", 0.8296, 0.9856, 0.0588], ["O", 0.5086, 0.2983, 0.2256], ["O", 0.0259, 0.4422, 0.3372], ["O", 0.0517, 0.7046, 0.7401], ["Hf", 0.488, 0.9627, 0.8767], ["O", 0.6312, 0.1194, 0.6533], ["Hf", 0.7165, 0.9888, 0.5422], ["O", 0.7003, 0.6663, 0.0105], ["Hf", 0.7399, 0.7134, 0.4831], ["O", 0.886, 0.6602, 0.587], ["Hf", 0.4507, 0.4839, 0.2456], ["Hf", 0.4389, 0.441, 0.7775], ["O", 0.4618, 0.4329, 0.4197], ["O", 0.1051, 0.5428, 0.1175], ["O", 0.4437, 0.9768, 0.0687], ["O", 0.7451, 0.6024, 0.7734], ["Hf", 0.2603, 0.8661, 0.058], ["Hf", 0.1852, 0.3751, 0.638], ["O", 0.7426, 0.8659, 0.3965], ["O", 0.0933, 0.0554, 0.4406], ["O", 0.9093, 0.7214, 0.1086], ["O", 0.0727, 0.335, 0.9709], ["O", 0.1418, 0.7855, 0.2093], ["Hf", 0.2563, 0.2944, 0.9416], ["O", 0.4635, 0.6344, 0.3467], ["O", 0.6373, 0.0821, 0.9047], ["O", 0.8354, 0.4458, 0.6267], ["O", 0.3432, 0.7353, 0.5307], ["O", 0.9016, 0.9963, 0.5961], ["O", 0.4905, 0.8251, 0.7546], ["O", 0.3899, 0.8261, 0.2074], ["O", 0.3611, 0.1983, 0.061], ["O", 0.9039, 0.1594, 0.9726], ["O", 0.2482, 0.8985, 0.3903], ["O", 0.4908, 0.5523, 0.9148], ["Al", 0.4589, 0.0937, 0.6123], ["Hf", 0.0184, 0.0608, 0.0779], ["Hf", 0.945, 0.2869, 0.3405], ["O", 0.2763, 0.3925, 0.2812], ["O", 0.9367, 0.2371, 0.5231], ["O", 0.8222, 0.2431, 0.7781], ["O", 0.8957, 0.828, 0.8491], ["O", 0.2912, 0.0488, 0.5916], ["O", 0.2682, 0.2756, 0.7625], ["Al", 0.4909, 0.2983, 0.0528], ["Hf", 0.7637, 0.9782, 0.257], ["Hf", 0.468, 0.5828, 0.5225], ["Hf", 0.7992, 0.8201, 0.0051], ["O", 0.8696, 0.4576, 0.1107], ["O", 0.3882, 0.422, 0.0701], ["O", 0.5254, 0.5832, 0.7026], ["O", 0.202, 0.0167, 0.1445], ["O", 0.6099, 0.377, 0.7117], ["O", 0.2073, 0.2829, 0.4913], ["O", 0.0727, 0.899, 0.9994], ["O", 0.5165, 0.9599, 0.5472], ["O", 0.4229, 0.7479, 0.9981], ["O", 0.6233, 0.851, 0.939], ["Al", 0.6851, 0.5044, 0.6578], ["Al", 0.0039, 0.1069, 0.5692], ["Al", 0.346, 0.0848, 0.1581], ["Hf", 0.2147, 0.0478, 0.7694], ["O", 0.5665, 0.7382, 0.5268], ["O", 0.0726, 0.5096, 0.5889], ["O", 0.9515, 0.9672, 0.2384], ["O", 0.9759, 0.5563, 0.9088], ["O", 0.0178, 0.3591, 0.7463], ["O", 0.7573, 0.836, 0.6277], ["Al", 0.9967, 0.2285, 0.8562], ["Al", 0.6709, 0.2689, 0.204], ["O", 0.0587, 0.1428, 0.7137], ["O", 0.7588, 0.082, 0.4043], ["Al", 0.2594, 0.0421, 0.4379], ["Hf", 0.5912, 0.6847, 0.8555], ["Hf", 0.9443, 0.5607, 0.7389], ["Hf", 0.0676, 0.8971, 0.348], ["O", 0.269, 0.4676, 0.8821], ["O", 0.1773, 0.7135, 0.9749], ["O", 0.845, 0.6275, 0.3395], ["O", 0.3423, 0.1148, 0.3181]]}, "run_times": ["r²SCAN and HSE06 on the channel's crystal in our DFT code (8 atoms): 44 s on 16 vCPUs (Intel Xeon).", "melt, quench and vibrations of the glass with PET-MAD, 6 runs (112 atoms): 1,629 to 2,533 s each on 4 vCPUs (AMD EPYC).", "r²SCAN relaxation of the glass in our DFT code, 6 runs (112 atoms): 223 to 724 s each on 16 vCPUs (AMD EPYC, Intel Xeon).", "levels of the glass in our DFT code, once with HSE06 and twice with dielectric-dependent PBE0, 6 runs (112 atoms): 414 to 774 s each on 16 vCPUs (AMD EPYC, Intel Xeon).", "melt and quench of the insulator on the channel with PET-MAD, 10 runs (230 atoms): 593 to 1,357 s each on 16 vCPUs (AMD EPYC, Intel Xeon).", "r²SCAN relaxation of the stack in our DFT code, 10 runs (230 atoms): 301 to 715 s each on 16 vCPUs (AMD EPYC, Intel Xeon)."]}